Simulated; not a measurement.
{"material": "amorphous Ge₁₃S₆₄Se₂₃", "family": "infrared chalcogenide glasses", "design": {"base": "S", "second": "Ge", "second_percent": 13, "third": "Se", "third_percent": 23, "fourth": null, "fourth_percent": 0}, "nominal_atomic_percent": {"Ge": 13.0, "S": 64.0, "Se": 23.0}, "method": "A learned potential (a NEP) cooled 6 melts of about 100 atoms (starting temperature 1200 K) at 0.7 K/ps, under 0.3 GPa, and another, PET-MAD, annealed them. r²SCAN+rVV10 then relaxed each glass's atoms and volume at 0 K. The melts were cooled under a load, which was chosen to bring six trial glasses near their measured densities. So fast a quench leaves more disorder than a real glass has, and the composition may really crystallise or unmix. VASP then calculated the cells in r²SCAN+rVV10 at one k-point, without spin. A cell counts as relaxed if no force is over 0.15 eV/Å. A learned potential proposes how the ions follow a strain or a field, and directions in which it slides are pinned. That can leave one cell's modulus a fifth too high. The moduli are Voigt's averages, an upper bound. Neighbours are counted within 0.4 Å of the sum of their covalent radii but not across four-membered rings, and their means are over the atoms. The mean bond length averages each kind of bond's median. The formation energy is from the elements' crystals and molecules, whose runs had their own cutoff and k-meshes, with no correction. The electrons' responses are plain r²SCAN's. The spectrum is of independent electrons on a finer mesh, with the empty bands raised by HSE06's shift. Tauc's line is fitted where α is 100,000 to 400,000 per cm. The index is at 1550 nm, from that spectrum alone. The index leaves out the defects' absorption, below the Tauc gap or under 0.25 eV in r²SCAN. A nearly gapless cell's index can be a fifth from the others'.", "check_against_measurements": {"summary": "Against measurements on chalcogenide films and glasses, this method's mean error, and its root-mean-square error in a change, were: density 3% low and 4% (32 cases, and 1 with no value); Young's modulus 14% low and 20% (32 cases); index 7% high and 11% (18 cases); dielectric constant κ 4% high and 24% (8 cases, and 2 with no value); Tauc gap 22% low and 29% (27 cases). Over amorphous materials of all sorts, they were 1% high and 2% for 50 bond lengths, and 1% high and 13% for 53 coordination numbers. Between like materials the Tauc gap did no better than predicting no change. There were too few cases to judge dielectric constant κ. No formation energy or thermal conductivity was compared.", "properties": {"density": {"bar": "met", "least_change_taken_as_resolved": "10%"}, "Young's modulus": {"bar": "missed, with an error in a change of 20%, against a bar of 13% and 44% for predicting no change", "least_change_taken_as_resolved": "22%"}, "refractive index": {"bar": "missed, with an error in a change of 11%, against a bar of 3.5% and 22% for predicting no change", "least_change_taken_as_resolved": "13%"}, "mean bond length": {"bar": "missed, with an error in a change of 2.7% among films, against a bar of 2% and 22% for predicting no change", "least_change_taken_as_resolved": "4%"}, "mean coordination number": {"bar": "missed, with an error in a change of 13% (15% among films), against a bar of 10% and 69% for predicting no change", "least_change_taken_as_resolved": "17%"}}, "failed": {"Tauc gap, between like materials": "an error in a change of 29%, against a bar of 9% and 24% for predicting no change"}}, "remarks": ["Tauc's line is fitted to the cells' mean r²SCAN spectrum of independent electrons, raised by that much, where α is 100,000 to 400,000 cm⁻¹."], "density_g_per_cm3": {"mean": 2.832, "standard_error": 0.022, "cells": 6}, "youngs_modulus_gpa": {"mean": 10.786, "standard_error": 0.42, "cells": 6}, "refractive_index": {"mean": 2.182, "standard_error": 0.018, "cells": 4}, "static_dielectric_constant": {"mean": 5.764, "standard_error": 0.098, "cells": 4}, "tauc_gap_ev": {"mean": 2.128, "standard_error": 0.062, "cells": 4}, "mean_coordination": {"mean": 2.26, "standard_error": 0.0, "cells": 6}, "mean_bond_length_angstrom": {"mean": 2.204, "standard_error": 0.001, "cells": 6}, "formation_energy_ev_per_atom": {"mean": -0.044, "standard_error": 0.002, "cells": 6}, "reuss_lower_bound_on_youngs_modulus_gpa": 8.216, "neighbours": {"Ge": {"S": {"number": 3.321, "median_distance_angstrom": 2.244}, "Se": {"number": 0.679, "median_distance_angstrom": 2.38}}, "S": {"Ge": {"number": 0.674, "median_distance_angstrom": 2.244}, "S": {"number": 0.875, "median_distance_angstrom": 2.049}, "Se": {"number": 0.451, "median_distance_angstrom": 2.219}}, "Se": {"Ge": {"number": 0.384, "median_distance_angstrom": 2.38}, "S": {"number": 1.254, "median_distance_angstrom": 2.219}, "Se": {"number": 0.362, "median_distance_angstrom": 2.35}}}, "spectrum": {"note": "Near and below the gap it includes the defect states that so fast a quench leaves.", "photon_energy_ev": [1.1, 1.6, 2.1, 2.6, 3.1, 3.6, 4.1, 4.6, 5.1], "epsilon_2": [0.0, 0.0, 0.006, 0.425, 1.993, 3.738, 4.485, 4.77, 4.811]}, "notes_on_the_results": {"remarks": ["HSE06's highest filled and lowest empty levels at Γ, which may be a defect's, lie 2.40, 2.43, 2.42, 2.28 eV apart in the cells. It puts the six levels on each side of the gap 0.74 eV further apart, on average, than r²SCAN does.", "The cells' own indices are 2.182, 2.159, 2.154, 2.231, and those cells' mean density is 2.843 g/cm³."]}, "run_times": ["melt and quench on a learned NEP in LAMMPS, and an anneal on PET-MAD-S 1.6, 6 runs (100 atoms): 1,161 to 1,206 s each on 4 vCPUs (AMD EPYC).", "r²SCAN+rVV10 relaxation in VASP, 6 runs (100 atoms): 312 to 2,002 s each on 16 vCPUs (AMD EPYC, Intel Xeon).", "r²SCAN response to a field in VASP, 4 runs (100 atoms): 1,005 to 2,831 s each on 16 vCPUs (AMD EPYC, Intel Xeon).", "r²SCAN+rVV10 force constants in VASP, 4 runs (100 atoms): 421 to 853 s each on 16 vCPUs (AMD EPYC, Intel Xeon).", "r²SCAN+rVV10 elastic constants in VASP, 6 runs (100 atoms): 709 to 1,037 s each on 16 vCPUs (AMD EPYC, Intel Xeon).", "HSE06 levels in VASP, 4 runs (100 atoms): 95 to 291 s each on 16 vCPUs (AMD EPYC).", "r²SCAN optical spectrum in VASP, 4 runs (100 atoms): 483 to 929 s each on 16 vCPUs (AMD EPYC, Intel Xeon)."]}